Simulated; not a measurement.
{"formula": "PdAu5Zn8", "space_group": "I-4", "property": "optical response and colour of a metal", "method": {"name": "r²SCAN", "program": "dft", "known_error": "In our tests on 21 metals, its reflectance near 633 nm missed the measured one by 4 percentage points in the median, but by 19 to 28 in copper, TiN and AuAl₂, and in an earlier test by 38 in VN."}, "notes": ["The spectrum is that of independent particles, without local fields or spin–orbit coupling. The free electrons' damping isn't calculated, but taken as 0.1 eV. The transitions between bands are smeared by 0.1 eV, and their lifetimes, which would smooth peaks and dips, are left out.", "A reflectance is a flat surface's at normal incidence, and the colour is that of its mirror reflection in daylight. They and ε are means over polarisations. The film is free-standing and has that mean ε, and the sunlight is AM1.5G. The sphere is far smaller than the wavelength, and a value for a range is a mean over photon energy.", "r²SCAN puts the filled d bands of Au too high, so any transitions from them begin too low, in a true metal by some tenths of an eV.", "The lowest plasmon is taken as the first energy at which ε₁ rises through zero with an ε₂ under 2, or under 5 if that zero is sharp. The strongest peak of energy loss can lie far higher. Over 8 eV ε₁ often grazes zero, so the plasmon can be many eV wide, and another zero could have counted. Its energy hasn't been tested against measurement."], "values": {"unscreened_plasma_energy_of_free_electrons_eV": 6.42, "least_unscreened_plasma_energy_over_polarisations_eV": 6.04, "polarisation_of_plasmon_and_onset": "none, as they are those of the mean ε", "lowest_plasmon_eV": 11.7, "interband_onset_eV": null, "reflectance_percent": {"450 nm": 81, "550 nm": 84, "633 nm": 85, "650 nm": 85}, "permittivity_at_633_nm": {"ε1": -27, "ε2": 14}, "interband_ε2": {"0.5 eV": 220, "0.75 eV": 101, "1 eV": 58, "1.25 eV": 35, "1.5 eV": 23, "2 eV": 13, "3 eV": 4.7, "5 eV": 4.0}, "plasmonic_quality_−ε1/ε2_at_633_nm": 2.0, "colour_CIELAB": {"L*": 94, "a*": -1, "b*": 3, "C*": 3}, "sunlight_absorbed_by_an_opaque_piece_percent": 15, "daylight_through_a_10_nm_film_percent": 24, "width_of_hyperbolic_range_eV": 0.0, "absorption_of_a_small_sphere_in_water_um2_per_um3": {"400 to 700 nm": 11, "700 to 1350 nm": 1.4}, "mean_interband_ε2_from_800_to_2500_nm": 74}, "structure": {"cell": {"a": 7.703, "c": 7.621}, "sites": [["Pd", "2a", 0, 0, 0], ["Au", "2c", 0, 0.5, 0.25], ["Au", "8g", 0.1202, 0.269, 0.6355], ["Zn", "8g", 0.0719, 0.1623, 0.3023], ["Zn", "8g", 0.0928, 0.3215, 0.9742]], "relaxed_in": "r²SCAN", "starting_structure": "a calculated one from the Alexandria database"}, "ground_state": {"method": "r²SCAN", "program": "dft", "energy_above_hull_meV_per_atom": 84, "magnetic_order": "none"}, "notes_on_the_results": {"notes": ["The free electrons' plasma energy is 6.42 eV (6.6 across c and 6.0 along c). The mean ε₁ first rises through zero at 7.82 eV, but with an ε₂ of 2.6 that is too damped to count as a plasmon. With such a loss a zero counts only if its width is under a fifth of its energy, and this one's width is more than that energy. The lowest zero that is sharp, or has little loss, is the plasmon at 11.70 eV.", "The mean ε₂ of the transitions between bands is already over 1 at 0.3 eV, the lowest energy that is looked at, so no onset is given. A clear window, in which it stays under 1 just above the plasmon, is looked for only where the plasmon lies under 5 eV.", "At 633 nm, depending on the polarisation, it reflects 86% across c and 83% along c, a contrast of 3 points.", "The absorption of a small sphere of it in water has no strong, clear peak between 0.5 and 5 eV, but rises to 111 μm² per μm³ by 5 eV. The sphere's plasmon needs ε₁ near −3.5 and a small ε₂.", "From 7.78 eV to 7.87 eV, ε₁ is negative for one polarisation and positive for another. But to count as hyperbolic it has to be larger in size than ε₂ in both, and no such range is 0.05 eV wide. Within that stretch it comes nearest at 7.84 eV, where ε is 0.02 + 2.6i across c and −0.02 + 2.7i along c."]}, "run_times": {"this_property": ["r²SCAN single point with independent-particle optics (14 atoms, 256 k-points, 180 bands, k·p interpolation between the k-points): 4.3 min on 4 vCPUs (Intel Xeon)."]}}